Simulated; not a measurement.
{"series": "Exchange of Cl in MoCl4(NCMe)2 with a co-reactant, in the gas", "what_changes": "the co-reactant", "about": "These values are gathered from the members' own records, and the series may have further members that aren't given here. A pair of members is compared in the methods that have both. The methods disagree on it if two put it in opposite orders, each by more than any stated margin, and it's otherwise too close to tell if one is within that margin. Signs are counted likewise. A percentage is null where the mean size is within the margin. Agreement between methods doesn't show that they're right.", "quantities": [{"quantity": "the reaction's enthalpy at 298 K, in kJ/mol", "methods_and_checks": ["Single points, in Gaussian bases, on PBE0-D3(BJ) structures, with shared vibrational and spin–orbit terms. CCSD(T) is in a triple-zeta basis, with MP2's correction to quadruple zeta. A member may never have been made. The check that follows covers only the members that are marked as within it. On 30 measured exchange enthalpies (nearly all the mean, per ligand, of replacing all of a centre's halides, methyls or hydrides with HF or water), ωB97M-V is off by a mean of 5 kJ/mol (11%), and passes the marks that were set beforehand."], "members": [{"member": "H2, which leaves H on the centre and gives H–Cl", "ωB97M-V": 92.2, "PBE0-D3(BJ)": 98.3, "r²SCAN-D4": 112.7, "ωB97M(2)": 100.4, "CCSD(T)": 92.3}, {"member": "SiH4, which leaves H on the centre and gives SiH3–Cl", "ωB97M-V": 18.4, "PBE0-D3(BJ)": 26.5, "r²SCAN-D4": 35.3, "ωB97M(2)": 28.5, "CCSD(T)": 19.6}, {"member": "NH3, which leaves NH2 on the centre and gives H–Cl", "ωB97M-V": 34.3, "PBE0-D3(BJ)": 44.7, "r²SCAN-D4": 48.0, "ωB97M(2)": 35.8, "CCSD(T)": 26.7}], "agreement": {"margin": 4.0, "all methods": {"on_each_member's_sign": {"agree": 3, "disagree": 0}, "on_each_pair's_order": {"agree": 3, "disagree": 0}}, "PBE0-D3(BJ) against ωB97M-V": {"on_each_member's_sign": {"agree": 3, "disagree": 0}, "on_each_pair's_order": {"agree": 3, "disagree": 0}, "mean_difference": 8.2, "mean_absolute_difference_as_percent_of_the_mean_size": 17.0, "mean_absolute_difference_in_changes_between_members_as_percent_of_their_mean_size": 5.8}, "r²SCAN-D4 against ωB97M-V": {"on_each_member's_sign": {"agree": 3, "disagree": 0}, "on_each_pair's_order": {"agree": 3, "disagree": 0}, "mean_difference": 17.0, "mean_absolute_difference_as_percent_of_the_mean_size": 35.3, "mean_absolute_difference_in_changes_between_members_as_percent_of_their_mean_size": 9.2}, "ωB97M(2) against ωB97M-V": {"on_each_member's_sign": {"agree": 3, "disagree": 0}, "on_each_pair's_order": {"agree": 3, "disagree": 0}, "mean_difference": 6.6, "mean_absolute_difference_as_percent_of_the_mean_size": 13.7, "mean_absolute_difference_in_changes_between_members_as_percent_of_their_mean_size": 11.7}, "CCSD(T) against ωB97M-V": {"on_each_member's_sign": {"agree": 3, "disagree": 0}, "on_each_pair's_order": {"agree": 3, "disagree": 0}, "mean_difference": -2.1, "mean_absolute_difference_as_percent_of_the_mean_size": 6.1, "mean_absolute_difference_in_changes_between_members_as_percent_of_their_mean_size": 11.9}}}]}